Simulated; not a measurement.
{"formula": "Ba3Mg3In8", "space_group": "Immm", "property": "phonon-limited electrical resistivity", "method": {"name": "Harmonic phonons and their coupling to the electrons by linear response in r²SCAN, without spin–orbit coupling, and then the Boltzmann equation, whose result our own script scales to the converged plasma energy", "program": "dft", "known_error": "In our tests it gave 0.35 to 1.6 times the measured resistivities of 37 compounds, and typically 0.85 times."}, "notes": ["Ba and Mg are ordered here on sites with like surroundings, over which a real sample may mix them at random. The resistivity is the ordered model's. Scattering by disorder is left out, and can far outweigh the phonons', so the disordered alloy's may be many times higher.", "The mesh of phonons stands for a supercell 15 Å wide. The electrons' smearing of 0.4 eV, with which the phonons were calculated, can hide a weak charge-density wave. For the sums over the Fermi surface, the phonons and their coupling were interpolated onto a much denser mesh.", "The resistivity that is given without an axis is the inverse of the conductivity's mean over directions, the mean free path is a mean too, and the plasma energy a root mean square.", "In our tests on 20 superconductors, λ in r²SCAN was typically 1.5 times the value inferred from experiment."], "caution": "Some of these results are doubtful; see the notes after them.", "structure": {"cell": {"a": 5.034, "b": 10.929, "c": 14.89}, "sites": [["Ba", "2a", 0, 0, 0], ["Ba", "4i", 0, 0, 0.298], ["Mg", "2d", 0.5, 0, 0.5], ["Mg", "4h", 0, 0.1918, 0.5], ["In", "8l", 0, 0.2831, 0.1407], ["In", "8l", 0, 0.3627, 0.3403]], "relaxed_in": "r²SCAN", "starting_structure": "a calculated one from the Alexandria database"}, "values": {"resistivity_300K_microohm_cm": 39, "resistivity_by_axis_300K_microohm_cm": {"a": 38, "b": 60, "c": 29}, "resistivity_rise_300K_percent_per_K": 0.35, "resistivity_77K_microohm_cm": 7.9, "resistivity_of_8nm_wire_along_best_of_three_axes_300K_microohm_cm": 60, "current_weighted_mean_free_path_300K_nm": 9.0, "drude_lifetime_300K_fs": 13, "electronic_thermal_conductivity_by_wiedemann_franz_300K_W_per_m_K": 19, "plasma_energy_eV": 3.1, "plasma_energy_by_axis_eV": {"a": 3.1, "b": 2.5, "c": 3.6}, "root_mean_square_fermi_speed_1e6_m_per_s": 0.59, "states_of_both_spins_at_fermi_level_per_eV_per_atom": 0.31, "electron_phonon_coupling_lambda": 0.33, "transport_electron_phonon_coupling": 0.32, "phonon_energy_below_which_half_of_the_transport_coupling_lies_meV": 9.9, "phonon_energy_below_which_half_of_the_resistivity_at_77K_lies_meV": 9.0}, "ground_state": {"method": "r²SCAN", "program": "dft", "energy_above_hull_meV_per_atom": 30, "magnetic_order": "none"}, "notes_on_the_results": {"notes": ["In μΩ cm, the resistivity is 1207 times the transport coupling, λ_tr, over the square of the plasma energy in eV, times 0.98 for how fully 300 K excites the phonons, and times 0.99 for the rest: the current favours the states that scatter least, and the bands change within kT of the Fermi level. The rise with temperature and the value at 77 K are by Ziman's formula, which at 77 K lay 10 to 80% above the full Boltzmann equation in our tests.", "The wire is a square one along c, the best of three directions at right angles, whose walls scatter every electron diffusely. Wires in other directions may differ: in our two tests on cubic metals, they gave up to 7% more in NiAl, and about twice as much in ReO₃.", "The mean free path isn't scaled to the converged plasma energy, and its convergence with the mesh for the Fermi surface wasn't checked. With an eighth of the points on the mesh for the Fermi surface, the resistivity comes out within 1%, and the wire's differs by under 1%. The full mesh's density of states is within 3% of the converged one. The phonons' own mesh wasn't refined. The phonons were calculated directly at none of the wavevectors that would double the primitive cell, so an instability there could be missed."]}, "run_times": {"this_property": ["r²SCAN single point (14 atoms, 45 k-points): 17 s on 4 vCPUs (Intel Xeon).", "r²SCAN single point (14 atoms, 288 k-points): 17 s on 16 vCPUs (Intel Xeon).", "r²SCAN relaxation (14 atoms, 96 k-points, 2 steps): 10 s on 16 vCPUs (Intel Xeon).", "r²SCAN DFPT electron–phonon coupling with its ground state, Boltzmann resistivity and Eliashberg equations (14 atoms, 72 k-points, 9-point q-mesh, 1,944-point fine k- and q-mesh): 75 min on 60 vCPUs (Intel Xeon).", "Together these used 75 vCPU-hours."]}}